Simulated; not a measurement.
{"series": "Responses to fields and strains: Hf0.5Zr0.5O2 with 2n Ga on cation sites and n anion vacancies, in a cell of 32 formula units, stress-free", "what_changes": "the number n", "about": "These values are gathered from the members' own records, and the series may have further members that aren't given here. A pair of members is compared in the methods that have both. The methods disagree on it if two put it in opposite orders, each by more than any stated margin, and it's otherwise too close to tell if one is within that margin. Signs are counted likewise. A percentage is null where the mean size is within the margin. Agreement between methods doesn't show that they're right.", "quantities": [{"quantity": "the polar phase's mean static permittivity", "methods_and_checks": ["DFT, for one domain at 0 K, from structures that the learned potential PET-MAD proposed. Each functional has its own relaxations. Against measurements, the static permittivity of stress-free cells in r²SCAN+rVV10 had errors of −31 to +145% (8 values) in HfO2 and its alloys and −11 to +27% (6 values) in ZrO2 and its alloys."], "members": [{"member": "n = 0 (Hf16Zr16O64)", "r²SCAN+rVV10": 22.9, "r²SCAN": 23.6, "PBEsol": 24.2, "LDA": 22.7, "HSE06": 22.7}, {"member": "n = 1 (Hf15Zr15Ga2O63)", "r²SCAN+rVV10": 24.6, "r²SCAN": 25.3, "PBEsol": 25.9, "LDA": 24.8, "HSE06": 24.3}, {"member": "n = 2 (Hf14Zr14Ga4O62)", "note": "In r²SCAN and HSE06 the polar cell lies 25 to 27% of the way from the pure phase to the tetragonal phase, so its piezoelectric constants can be far from an undistorted one's.", "r²SCAN+rVV10": 24.0, "r²SCAN": 24.6, "PBEsol": 25.6, "LDA": 25.2, "HSE06": 24.1}, {"member": "n = 3 (Hf13Zr13Ga6O61)", "r²SCAN+rVV10": 22.6, "r²SCAN": 23.6, "PBEsol": 24.3, "LDA": 22.7, "HSE06": 23.3}], "agreement": {"margin": 0.2, "all methods": {"on_each_member's_sign": {"agree": 4, "disagree": 0}, "on_each_pair's_order": {"agree": 4, "disagree": 2}}, "r²SCAN against r²SCAN+rVV10": {"on_each_member's_sign": {"agree": 4, "disagree": 0}, "on_each_pair's_order": {"agree": 5, "disagree": 0, "too_close_to_tell": 1}, "mean_difference": 0.75, "mean_absolute_difference_as_percent_of_the_mean_size": 3.2, "mean_absolute_difference_in_changes_between_members_as_percent_of_their_mean_size": 16.9}, "PBEsol against r²SCAN+rVV10": {"on_each_member's_sign": {"agree": 4, "disagree": 0}, "on_each_pair's_order": {"agree": 5, "disagree": 0, "too_close_to_tell": 1}, "mean_difference": 1.47, "mean_absolute_difference_as_percent_of_the_mean_size": 6.3, "mean_absolute_difference_in_changes_between_members_as_percent_of_their_mean_size": 21.1}, "LDA against r²SCAN+rVV10": {"on_each_member's_sign": {"agree": 4, "disagree": 0}, "on_each_pair's_order": {"agree": 4, "disagree": 1, "too_close_to_tell": 1}, "mean_difference": 0.325, "mean_absolute_difference_as_percent_of_the_mean_size": 1.8, "mean_absolute_difference_in_changes_between_members_as_percent_of_their_mean_size": 60.6}, "HSE06 against r²SCAN+rVV10": {"on_each_member's_sign": {"agree": 4, "disagree": 0}, "on_each_pair's_order": {"agree": 4, "disagree": 1, "too_close_to_tell": 1}, "mean_difference": 0.075, "mean_absolute_difference_in_changes_between_members_as_percent_of_their_mean_size": 46.5}}}, {"quantity": "the polar phase's e33, in C/m²", "methods_and_checks": ["DFT, for one domain at 0 K, from structures that the learned potential PET-MAD proposed. Each functional has its own relaxations. Signs are for an axis along the polarisation, as counted from the fluorite structure. This quantity wasn't checked against measurements in HfO2 or ZrO2."], "members": [{"member": "n = 0 (Hf16Zr16O64)", "r²SCAN+rVV10": -1.52, "r²SCAN": -1.37, "PBEsol": -1.44, "LDA": -1.61, "HSE06": -1.35}, {"member": "n = 1 (Hf15Zr15Ga2O63)", "r²SCAN+rVV10": -1.24, "r²SCAN": -1.14, "PBEsol": -1.18, "LDA": -1.24, "HSE06": -1.14}, {"member": "n = 2 (Hf14Zr14Ga4O62)", "note": "In r²SCAN and HSE06 the polar cell lies 25 to 27% of the way from the pure phase to the tetragonal phase, so its piezoelectric constants can be far from an undistorted one's.", "r²SCAN": -1.33, "LDA": -1.62, "HSE06": -1.33}, {"member": "n = 3 (Hf13Zr13Ga6O61)", "r²SCAN": -1.46, "PBEsol": -1.41, "LDA": -1.47, "HSE06": -1.6}]}, {"quantity": "the polar phase's d33 with its plane clamped, in pm/V", "methods_and_checks": ["DFT, for one domain at 0 K, from structures that the learned potential PET-MAD proposed. Each functional has its own relaxations. Signs are for an axis along the polarisation, as counted from the fluorite structure. This quantity wasn't checked against measurements in HfO2 or ZrO2."], "members": [{"member": "n = 0 (Hf16Zr16O64)", "r²SCAN+rVV10": -3.88, "r²SCAN": -3.48, "PBEsol": -3.82, "LDA": -4.16, "HSE06": -3.32}, {"member": "n = 1 (Hf15Zr15Ga2O63)", "r²SCAN+rVV10": -3.2, "r²SCAN": -2.96, "PBEsol": -3.17, "LDA": -3.18, "HSE06": -2.9}, {"member": "n = 2 (Hf14Zr14Ga4O62)", "note": "In r²SCAN and HSE06 the polar cell lies 25 to 27% of the way from the pure phase to the tetragonal phase, so its piezoelectric constants can be far from an undistorted one's.", "r²SCAN": -3.6, "PBEsol": -3.86, "LDA": -4.24, "HSE06": -3.57}, {"member": "n = 3 (Hf13Zr13Ga6O61)", "r²SCAN": -4.87, "PBEsol": -4.95, "LDA": -4.86, "HSE06": -5.25}]}, {"quantity": "the tetragonal phase's mean static permittivity", "methods_and_checks": ["DFT, for one domain at 0 K, from structures that the learned potential PET-MAD proposed. Each functional has its own relaxations. Against measurements, the static permittivity of stress-free cells in r²SCAN+rVV10 had errors of −31 to +145% (8 values) in HfO2 and its alloys and −11 to +27% (6 values) in ZrO2 and its alloys."], "members": [{"member": "n = 0 (Hf16Zr16O64)", "r²SCAN+rVV10": 60.2, "r²SCAN": 77.3, "PBEsol": 63.4, "LDA": 46.2, "HSE06": 62.9}, {"member": "n = 1 (Hf15Zr15Ga2O63)", "note": "In r²SCAN and HSE06 the tetragonal cell has distorted with the cell's own period, and only 57 to 69% of the Hf and Zr that could have eight bonds keep them. That can halve its permittivity. The other methods are in a less distorted form. The tetragonal phase's ions don't respond linearly to fields of ±1 MV/cm in r²SCAN+rVV10, so its linear values may hold only for much smaller ones.", "r²SCAN+rVV10": 54.2, "r²SCAN": 41.8, "PBEsol": 54.4, "LDA": 39.5, "HSE06": 42.9}, {"member": "n = 2 (Hf14Zr14Ga4O62)", "note": "In every method the tetragonal cell has distorted with the cell's own period, and only 38 to 48% of the Hf and Zr that could have eight bonds keep them. That can halve its permittivity.", "r²SCAN+rVV10": 29.8, "r²SCAN": 27.9, "PBEsol": 30.4, "LDA": 27.7, "HSE06": 26.5}, {"member": "n = 3 (Hf13Zr13Ga6O61)", "note": "In every method the tetragonal cell has distorted with the cell's own period, and only 62 to 68% of the Hf and Zr that could have eight bonds keep them. That can halve its permittivity.", "r²SCAN+rVV10": 24.7, "r²SCAN": 25.3, "PBEsol": 26.5, "LDA": 24.9, "HSE06": 24.5}], "agreement": {"margin": 0.5, "all methods": {"on_each_member's_sign": {"agree": 4, "disagree": 0}, "on_each_pair's_order": {"agree": 6, "disagree": 0}}, "r²SCAN against r²SCAN+rVV10": {"on_each_member's_sign": {"agree": 4, "disagree": 0}, "on_each_pair's_order": {"agree": 6, "disagree": 0}, "mean_difference": 0.85, "mean_absolute_difference_as_percent_of_the_mean_size": 18.9, "mean_absolute_difference_in_changes_between_members_as_percent_of_their_mean_size": 69.5}, "PBEsol against r²SCAN+rVV10": {"on_each_member's_sign": {"agree": 4, "disagree": 0}, "on_each_pair's_order": {"agree": 6, "disagree": 0}, "mean_difference": 1.45, "mean_absolute_difference_as_percent_of_the_mean_size": 3.4, "mean_absolute_difference_in_changes_between_members_as_percent_of_their_mean_size": 7.8}, "LDA against r²SCAN+rVV10": {"on_each_member's_sign": {"agree": 4, "disagree": 0}, "on_each_pair's_order": {"agree": 6, "disagree": 0}, "mean_difference": -7.65, "mean_absolute_difference_as_percent_of_the_mean_size": 18.4, "mean_absolute_difference_in_changes_between_members_as_percent_of_their_mean_size": 43.2}, "HSE06 against r²SCAN+rVV10": {"on_each_member's_sign": {"agree": 4, "disagree": 0}, "on_each_pair's_order": {"agree": 6, "disagree": 0}, "mean_difference": -3.03, "mean_absolute_difference_as_percent_of_the_mean_size": 10.4, "mean_absolute_difference_in_changes_between_members_as_percent_of_their_mean_size": 34.5}}}, {"quantity": "the monoclinic phase's mean static permittivity", "methods_and_checks": ["DFT, for one domain at 0 K, from structures that the learned potential PET-MAD proposed. Each functional has its own relaxations. Against measurements, the static permittivity of stress-free cells in r²SCAN+rVV10 had errors of −31 to +145% (8 values) in HfO2 and its alloys and −11 to +27% (6 values) in ZrO2 and its alloys."], "members": [{"member": "n = 0 (Hf16Zr16O64)", "r²SCAN+rVV10": 18.5, "r²SCAN": 18.8, "PBEsol": 19.4, "LDA": 18.5, "HSE06": 18.1}, {"member": "n = 1 (Hf15Zr15Ga2O63)", "r²SCAN+rVV10": 18.4, "r²SCAN": 18.6, "PBEsol": 19.3, "LDA": 18.4}, {"member": "n = 2 (Hf14Zr14Ga4O62)", "r²SCAN+rVV10": 17.8, "r²SCAN": 18.3, "PBEsol": 18.8, "LDA": 17.8, "HSE06": 17.8}, {"member": "n = 3 (Hf13Zr13Ga6O61)", "note": "Its own record lists a doubt. In r²SCAN+rVV10 the monoclinic cell would deform if it were wholly free, so its permittivity is only that of a held cell. The other methods weren't tested for that.", "PBEsol": 18.5, "LDA": 18.6, "HSE06": 17.2}]}]}